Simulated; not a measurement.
{"formula": "La5Ru2Zn", "space_group": "I4/mcm", "property": "relaxed structure and formation energy", "method": {"name": "r²SCAN", "program": "dft", "known_error": "On alloys and other crystals with few anions or none in our tests, it missed measured formation enthalpies by 0.05 eV per atom and volumes by 1.5% on average. Its competing phases and elements may have used any of our builds. Put on one zero, their energies agreed within 0.13 meV per atom in nine of ten, but about one magnetic run in fifty ended in another state."}, "notes": ["A learned potential took the relaxation's first steps, and DFT finished it. No distortion of lower symmetry was looked for, except any that an order of spins or orbitals brings, so the crystal may be unstable against one.", "The hull is built from a list of measured and predicted phases of these elements, in the same method. Most of those were relaxed by a learned potential and then loosely by DFT, which in a few left the potential's cell as it was.", "In our tests the cohesive energies of 22 transition metals missed by 0.4 eV per atom on average, and a compound carries its elements' errors in proportion.", "The states at the Fermi level are averaged over about 0.1 eV.", "A label such as La1 counts that element's sites, in the structure's order.", "The formation energy is relative to double hcp La, hcp Ru and hcp Zn.", "Our list of phases has no other structure of this formula, so none was compared."], "values": {"formation_energy_eV_per_atom": -0.286, "energy_above_hull_meV_per_atom": 43, "cohesive_energy_eV_per_atom": 4.5, "band_gap_eV": 0.0, "states_at_fermi_level_per_eV_per_atom": 1.02, "unenhanced_sommerfeld_coefficient_mJ_per_K2_per_mol_of_atoms": 2.41, "density_g_per_cm3": 7.18, "volume_Å3_per_atom": 27.79, "magnetic_order": "none", "dimensions_of_bonding": 3, "is_polar": false, "nearest_neighbours_Å": {"La–Ru": 2.86, "La–Zn": 3.4}, "neighbours": {"La1": "4 Ru at 3.07 Å, 8 La at 3.50 Å and 2 Zn at 3.51 Å", "La2": "3 Ru (1 at 2.86 and 2 at 3.06 Å), 2 Zn at 3.40 Å and 5 La at 3.50 to 3.82 Å", "Ru": "8 La (2 at 2.86, 4 at 3.06 and 2 at 3.07 Å) and 1 Ru at 3.16 Å", "Zn": "10 La (8 at 3.40 and 2 at 3.51 Å)"}, "lowest_mixture_of_other_formulas": [{"formula": "La5Ru3Zn2", "space_group": "I2_13", "share_of_atoms": 0.547, "formation_energy_eV_per_atom": -0.392, "structure_is_by_analogy": true}, {"formula": "La4Ru", "space_group": "I4_1/amd", "share_of_atoms": 0.43, "formation_energy_eV_per_atom": -0.244, "structure_is_from": "Alexandria"}, {"formula": "LaZn2", "space_group": "Imma", "share_of_atoms": 0.023, "formation_energy_eV_per_atom": -0.4, "structure_is_from": "the Materials Project"}], "energy_above_that_mixture_meV_per_atom": 43}, "structure": {"cell": {"a": 7.962, "c": 14.031}, "sites": [["La", "4c", 0, 0, 0], ["La", "16l", 0.1654, 0.6654, 0.1319], ["Ru", "8h", 0.3596, 0.8596, 0], ["Zn", "4a", 0, 0, 0.25]], "relaxed_in": "r²SCAN", "before_relaxation": {"source": "a calculated one from the Alexandria database", "space_group": "I4/mcm", "cell": {"a": 7.997, "c": 14.029}, "sites": [["La", "4c", 0, 0, 0], ["La", "16l", 0.1641, 0.6641, 0.1323], ["Ru", "8h", 0.3601, 0.8601, 0], ["Zn", "4a", 0, 0, 0.25]]}}, "notes_on_the_results": {"notes": ["The relaxed crystal is itself among the listed phases, one from Alexandria.", "No lower state came from starting with parallel or opposed spins."]}, "run_times": {"relaxation_and_ground_state": ["The learned potential PET-MAD, first guess at the structure, which DFT may not use (16 atoms): 20 s on 4 vCPUs (AMD EPYC).", "r²SCAN single point, 11 runs (16 atoms): from 23 s (75 k-points, light settings) to 96 s (75 k-points, spin-polarised, light settings) on 4 vCPUs (Intel Xeon), summing to 12 min.", "r²SCAN single point, 8 runs (spin-polarised, light settings): from 10 s to 70 s (both of those: 16 atoms, 75 k-points) on 16 vCPUs, summing to 3.6 min.", "r²SCAN relaxation (16 atoms, 5×5×5 k-mesh, 6 steps): 13 s on 16 vCPUs (AMD EPYC).", "r²SCAN single point with band energies (16 atoms, 5×5×5 k-mesh, bands at 70 k-points): 14 s on 16 vCPUs (AMD EPYC).", "Together these used 1.9 vCPU-hours."]}}